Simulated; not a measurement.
{"formula": "UCrGa2", "space_group": "P2_1/m", "property": "relaxed structure and formation energy", "method": {"name": "r²SCAN", "program": "dft", "known_error": "On compounds of Pa to Cm in our tests, with or without rVV10, it missed over 50 measured formation enthalpies by 0.07 to 0.08 eV per atom and 147 volumes by 2.2% on average. Its competing phases and elements may have used any of our builds. Put on one zero, their energies agreed within 0.13 meV per atom in nine of ten, but about one magnetic run in fifty ended in another state."}, "notes": ["A learned potential took the relaxation's first steps, and DFT finished it. No distortion of lower symmetry was looked for, except any that an order of spins or orbitals brings, so the crystal may be unstable against one.", "The values with spin–orbit coupling rest on a further run, with no atom moved and the spins started along c. All the others leave it out. With Pa to Cm we haven't tested the coupling's effect on the formation energy against measurement, and it can differ much between functionals and between programs.", "The hull is built from a list of measured and predicted phases of these elements, in the same method. Most of those were relaxed by a learned potential and then loosely by DFT, which in a few left the potential's cell as it was.", "In our tests the cohesive energies of 22 transition metals missed by 0.4 eV per atom on average, and a compound carries its elements' errors in proportion.", "In our tests the cohesive energies of Th to Cm missed by up to 1 eV per atom.", "The states at the Fermi level are averaged over about 0.1 eV.", "Our list of phases has no other structure of this formula, so none was compared.", "r²SCAN puts the magnetic metals Cr, Fe and Co too low in energy beside many of their compounds, so one that has been made can seem unstable, most of all where that element is among its competing phases. In our tests, the formation energies of CoSb, Co₂P, Zr₂Co, HfCo₂, FeGe, FeSi and Cr₃Si lay about 0.1 to 0.2 eV per atom above measured ones, but those of Pt's alloys with Cr or Fe (CrPt₃, FePt, FePt₃ and Fe₃Pt) lay about as far below.", "A partly filled 5f shell has several states in r²SCAN, and a calculation can end in one that is up to 0.1 eV per atom above the lowest, with another gap and another ranking of the magnetic orders. In our tests, r²SCAN's volumes for metals with moments on uranium ran from 4% too small to 7% too large.", "The moments on uranium are the spins alone, without the orbital moment, which opposes the spin and is usually as large or larger. The real moments on uranium, and their order, may be quite different, and in many such metals they vanish.", "Uranium has no stable isotope, so this crystal is radioactive.", "DFT can miss strong correlation in the 5f bands of uranium, so the real states at the Fermi level may be quite different.", "r²SCAN can give a metal moments that are too large, or that the real one lacks, and can choose the wrong order."], "caution": "Some of these results are doubtful; see the notes after them.", "values": {"formation_energy_eV_per_atom": -0.194, "energy_above_hull_meV_per_atom": 96, "cohesive_energy_eV_per_atom": 3.85, "band_gap_eV": 0.0, "states_at_fermi_level_per_eV_per_atom": 0.34, "unenhanced_sommerfeld_coefficient_mJ_per_K2_per_mol_of_atoms": 0.81, "density_g_per_cm3": 10.49, "volume_Å3_per_atom": 17.0, "magnetic_order": "antiferromagnetic", "kind_of_order_is_decided_in_this_method": true, "net_moment_μB_per_formula_unit": 0.0, "formation_energy_with_spin_orbit_eV_per_atom": -0.189, "band_gap_with_spin_orbit_eV": 0.0, "states_at_fermi_level_with_spin_orbit_per_eV_per_atom": 0.5, "dimensions_of_bonding": 3, "is_polar": false, "nearest_neighbours_Å": {"U–Cr": 2.06, "Ga–Ga": 2.62}, "neighbours": {"U": "4 Cr (1 at 2.06, 1 at 2.96 and 2 at 3.41 Å), 10 Ga at 3.07 to 3.23 Å and 2 U at 3.43 Å", "Cr": "4 U (1 at 2.06, 1 at 2.96 and 2 at 3.41 Å) and 6 Ga (2 at 2.63, 2 at 2.67 and 2 at 2.69 Å)", "Ga": "3 Ga (1 at 2.62, 1 at 2.64 and 1 at 2.69 Å), 3 Cr (1 at 2.63, 1 at 2.67 and 1 at 2.69 Å) and 5 U at 3.07 to 3.23 Å"}, "shortest_distances_of_other_pairs_Å": {"Cr–Cr": 3.94}, "lowest_mixture_of_other_formulas": [{"formula": "UGa2", "space_group": "P6/mmm", "share_of_atoms": 0.75, "formation_energy_eV_per_atom": -0.388, "structure_is_from": "the Materials Project"}, {"formula": "Cr", "share_of_atoms": 0.25}], "energy_above_that_mixture_meV_per_atom": 96}, "structure": {"cell": {"a": 4.603, "b": 6.525, "c": 4.837, "beta": 110.56}, "sites": [["U", "2e", 0.0332, 0.25, 0.1164], ["Cr", "2e", 0.881, 0.25, 0.6617], ["Ga", "4f", 0.3929, 0.0492, 0.7172]], "relaxed_in": "r²SCAN", "before_relaxation": {"source": "a calculated one from the Alexandria database", "space_group": "P2_1/m", "cell": {"a": 4.614, "b": 6.47, "c": 4.882, "beta": 110.45}, "sites": [["U", "2e", 0.0361, 0.25, 0.1259], ["Cr", "2e", 0.8851, 0.25, 0.663], ["Ga", "4f", 0.3958, 0.0482, 0.7202]]}}, "notes_on_the_results": {"notes": ["The formation energy is relative to α-U, antiferromagnetic bcc Cr and α-Ga.", "The relaxed crystal is itself among the listed phases, one from Alexandria.", "Spin–orbit coupling's change in the states at the Fermi level is so large that it may come from a sharp peak in the density of states, and is then unreliable."]}, "run_times": {"relaxation_and_ground_state": ["The learned potential PET-OMat, first guess at the structure, which DFT may not use (8 atoms): 8 s on 4 vCPUs (Intel Xeon).", "r²SCAN single point (8 atoms, 72 k-points, spin-polarised): 78 s on 4 vCPUs (Intel Xeon).", "r²SCAN single point, 2 runs (8 atoms, spin-polarised, light settings): 94 s (288 k-points) and 1.8 min (294 k-points) on 16 vCPUs (Intel Xeon).", "r²SCAN relaxation, 7 runs: from 81 s (8 atoms, 264 k-points, 8 steps) to 12 min (16 atoms, 140 k-points, spin-polarised, 12 steps) on 16 vCPUs, summing to 43 min.", "r²SCAN single point (8 atoms, 350 k-points, light settings): 24 s on 4 vCPUs (Intel Xeon).", "r²SCAN single point, 38 runs (spin-polarised): from 6 s (8 atoms, 360 k-points, light settings) to 62 s (16 atoms, 200 k-points, light settings) on 16 vCPUs, summing to 15 min.", "r²SCAN single point with band energies (16 atoms, 320 k-points, bands at 246 k-points, spin-polarised): 72 s on 16 vCPUs (Intel Xeon).", "r²SCAN single point with density of states (16 atoms, 84 k-points, 672-point k-mesh for the density of states, spin-polarised): 70 s on 16 vCPUs (Intel Xeon).", "r²SCAN+SOC single point with density of states (16 atoms, 84 k-points, 672-point k-mesh for the density of states): 4.2 min on 16 vCPUs (Intel Xeon).", "Together these used 18 vCPU-hours."]}}